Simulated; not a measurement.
{"formula": "BaOsO4I", "space_group": "C2/m", "property": "effective masses", "method": {"name": "r²SCAN+rVV10 without spin–orbit coupling or phonons, as the bare bands' conductivity masses, averaged over each edge's carriers at 300 K", "program": "The DFT code and BoltzTraP2 26.3.1"}, "notes": ["A carrier's mass is the harmonic mean over directions.", "The distance to the next band is the least at one k-point, among the states within 0.1 eV of the edge.", "Spin–orbit coupling on its heavy atoms can change the masses markedly.", "The moments are held in their order, which a real crystal may have lost at 300 K. Another order, even of nearly the same energy, can halve or double a heavy mass.", "Values are capped at 50 mₑ. A heavier mass is only rough, and the interpolation's noise can make it far too light.", "Coordinates of k are in the reciprocal axes of the conventional cell.", "The remaining notes are on the crystal's structure and ground state.", "r²SCAN+rVV10 can choose the wrong magnetic order, or give one to a crystal that really has none."], "caution": "Some of these results are doubtful; see the notes after them.", "structure": {"cell": {"a": 14.095, "b": 6.611, "c": 6.817, "beta": 95.82}, "sites": [["Ba", "4i", 0.2758, 0, 0.2377], ["Os", "4i", 0.4163, 0, 0.815], ["O", "4i", 0.4017, 0, 0.5578], ["O", "4i", 0.4557, 0, 0.1452], ["O", "8j", 0.1357, 0.2715, 0.1286], ["I", "4i", 0.1445, 0, 0.6506]], "relaxed_in": "r²SCAN+rVV10", "starting_structure": "a calculated one from the Alexandria database"}, "values": {"electron_mass_mₑ": 8.1, "electron_masses_by_direction_mₑ": {"along b": 6.0, "normal to the ab plane": 7.9, "along a": 13}, "electron_density_of_states_mass_mₑ": 10, "effective_density_of_conduction_states_at_300_K_per_cm3": 8.4e+20, "conduction_bottom_at": "zone-boundary point k = (1, 0, 0)", "distance_to_the_next_conduction_band_of_its_spin_eV": 0.25, "hole_mass_mₑ": 5.1, "hole_masses_by_direction_mₑ": {"at 2° from c": 1.9, "at 2° from the normal to the bc plane": 25, "along b": "over 50"}, "hole_density_of_states_mass_mₑ": 7.0, "effective_density_of_valence_states_at_300_K_per_cm3": 4.7e+20, "valence_top_at": "Γ", "distance_to_the_next_valence_band_of_its_spin_eV": 0.75}, "ground_state": {"method": "r²SCAN+rVV10", "program": "dft", "energy_above_hull_meV_per_atom": 87, "magnetic_order": "antiferromagnetic"}, "notes_on_the_results": {"notes": ["Holes, whose edge lies at Γ: 1.90 mₑ at 2° from c, 25.2 at 2° from the normal to the bc plane and 58 along b, with a harmonic mean of 5.14. Their density-of-states mass, with all bands and valleys, is 7.04 mₑ. At the edge's own wavevector, the next band of its spin lies 0.91 eV lower. Among the states within 0.1 eV of the edge, that vertical distance falls to about 0.75 eV.", "The gap of these bands, 0.51 eV, is well under HSE06's, 1.72, so their edges may be other states than the real ones, or have other shapes.", "The remaining notes are on the crystal's structure and ground state.", "The crystal's relaxation moved far from the starting structure.", "Where a spin is spread over several atoms, as here, the gap in r²SCAN+rVV10 was typically about half of HSE06's in our tests."], "on_the_method": {"known_error": "We have no test on magnets or on bands as narrow as its electrons' and holes', whose masses depend strongly on the functional, and whose real carriers often hop as small polarons."}}, "run_times": {"this_property": ["r²SCAN+rVV10 single point with band energies, 5 runs (14 atoms, 144 k-points, spin-polarised): from 26 s (bands at 5 k-points) to 3.6 min (bands at 320 k-points) on 16 vCPUs (Intel Xeon), summing to 8.7 min.", "BoltzTraP2, band interpolation and Boltzmann transport (14 atoms, 8 bands, 307 irreducible k-points): 5 s on 4 vCPUs (Intel Xeon).", "Together these used 2.3 vCPU-hours."]}}